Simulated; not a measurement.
{"formula": "InF3", "space_group": "R-3c", "property": "phonon spectrum", "method": {"name": "harmonic phonons by finite displacements in r²SCAN", "program": "The DFT code for the forces and phonopy 4.13 for the interpolation, with our own scripts for the force constants and sums", "known_error": "In our tests of r²SCAN on insulators without moments, the highest optical frequency at Γ, without any longitudinal shift, was typically 1.3% from the measured one (91 crystals) and the entropy at 298 K 1.2% (62), with nine in ten within about 6 and 4%, but one soft polar mode was 30% too low."}, "notes": ["The force constants are from frozen waves at 8 distinct wavevectors, on a superlattice that is at least 15 Å across.", "The LO–TO splitting is from Born charges and ε∞ found by perturbation theory with r²SCAN.", "The optical frequencies at Γ are without the shift of the longitudinal modes.", "The sums over the modes are given whether or not the crystal survives to each temperature, and leave out anharmonicity and thermal expansion.", "An instability between the calculated wavevectors could be missed, as could a weak one to a uniform strain.", "The Debye temperature is that of a Debye spectrum with the same mean frequency, and can lie far from the usual one, which rests on the sound waves.", "The dispersion's lines are in the reciprocal axes of the conventional cell, and run from Γ up to the wave that doubles the primitive cell. A point with * is interpolated, which is least sure for the lowest branches, and can make a real mode imaginary. At ζ = 0 the longitudinal modes have their shift for that direction.", "Wavevectors q are in the reciprocal axes of the conventional cell.", "The remaining notes are on the crystal's structure and ground state.", "The gap of a halide in r²SCAN is typically 25 to 35% too narrow, by our tests."], "structure": {"cell": {"a": 5.294, "c": 14.604}, "sites": [["In", "6b", 0, 0, 0], ["F", "18e", 0.3667, 0, 0.25]], "relaxed_in": "r²SCAN", "starting_structure": "a measured one from the Crystallography Open Database"}, "values": {"has_imaginary_modes": false, "highest_frequency_cm-1": 602, "optical_frequencies_at_gamma_cm-1": [118, 118, 121, 121, 152, 152, 156, 158, 226, 226, 268, 268, 299, 299, 311, 414, 414, 514, 517, 517, 597], "highest_longitudinal_frequency_at_gamma_cm-1": 602, "frequencies_at_zone_boundary_cm-1": {"q = (0, 1/2, 1)": [43, 44, 63, 116, 116, 125, 128, 144, 148, 165, 193, 204, 221, 234, 277, 311, 320, 354, 414, 511, 514, 514, 540, 572], "q = (1/2, 0, 1/2)": [77, 77, 92, 92, 117, 117, 124, 124, 175, 175, 198, 198, 262, 262, 273, 273, 308, 308, 472, 472, 473, 473, 591, 591], "q = (0, 0, 3/2)": [88, 88, 88, 88, 116, 116, 150, 150, 150, 150, 207, 207, 274, 274, 274, 274, 287, 287, 473, 473, 473, 473, 599, 599]}, "dispersion_cm-1": {"(ζ, 0, 0)": {"ζ = 0": [0, 0, 0, 118, 118, 121, 134, 152, 156, 158, 175, 226, 226, 268, 268, 299, 311, 335, 414, 414, 514, 517, 591, 597], "ζ = 3/8*": [54, 60, 82, 104, 116, 120, 130, 131, 162, 175, 187, 210, 238, 261, 282, 284, 296, 331, 433, 463, 492, 504, 583, 592], "ζ = 3/4": [42, 80, 88, 103, 118, 121, 131, 136, 161, 170, 188, 206, 249, 267, 269, 291, 298, 322, 444, 471, 474, 514, 585, 590], "ζ = 9/8*": [57, 62, 87, 105, 110, 127, 139, 139, 156, 160, 199, 212, 254, 264, 268, 286, 306, 306, 435, 463, 492, 504, 592, 595], "ζ = 3/2": [43, 44, 63, 116, 116, 125, 128, 144, 148, 165, 193, 204, 221, 234, 277, 311, 320, 354, 414, 511, 514, 514, 540, 572]}, "(ζ, ζ, 0)": {"ζ = 0": [0, 0, 0, 118, 118, 121, 134, 152, 156, 158, 175, 226, 226, 268, 268, 299, 311, 335, 414, 414, 514, 517, 591, 597], "ζ = 1/6*": [33, 60, 61, 108, 111, 126, 135, 135, 164, 173, 175, 217, 239, 266, 283, 284, 290, 335, 426, 446, 496, 515, 585, 594], "ζ = 1/4": [44, 82, 83, 102, 111, 118, 127, 128, 163, 181, 190, 205, 241, 264, 274, 275, 305, 336, 442, 472, 473, 514, 579, 588], "ζ = 1/3*": [53, 75, 83, 99, 117, 119, 123, 130, 165, 185, 187, 197, 241, 247, 269, 287, 323, 338, 447, 464, 494, 513, 575, 577], "ζ = 1/2": [43, 44, 63, 116, 116, 125, 128, 144, 148, 165, 193, 204, 221, 234, 277, 311, 320, 354, 414, 511, 514, 514, 540, 572]}, "(0, 0, ζ)": {"ζ = 0": [0, 0, 0, 118, 118, 121, 121, 152, 152, 158, 225, 226, 226, 268, 268, 299, 299, 311, 414, 414, 517, 517, 597, 602], "ζ = 3/8*": [24, 24, 34, 116, 116, 123, 123, 154, 154, 156, 213, 224, 242, 268, 268, 296, 296, 310, 419, 419, 514, 514, 597, 602], "ζ = 3/4*": [48, 48, 64, 111, 111, 130, 130, 148, 157, 157, 205, 219, 258, 268, 268, 289, 289, 305, 434, 434, 505, 505, 597, 601], "ζ = 9/8*": [70, 70, 92, 102, 102, 135, 139, 139, 157, 157, 204, 213, 269, 269, 274, 281, 281, 298, 453, 453, 491, 491, 598, 600], "ζ = 3/2": [88, 88, 88, 88, 116, 116, 150, 150, 150, 150, 207, 207, 274, 274, 274, 274, 287, 287, 473, 473, 473, 473, 599, 599]}}, "density_of_states": {"bin_width_cm-1": 40, "percent_of_modes": [1, 8, 14, 12, 11, 6, 10, 8, 4, 0, 3, 5, 9, 0, 8, 0]}, "mean_frequency_cm-1": 262, "mean_frequency_by_element_cm-1": {"In": 184, "F": 289}, "debye_temperature_of_the_mean_frequency_K": 503, "widest_gap_cm-1": 60, "branch_groups": [{"branches": 18, "range_cm-1": [0, 354], "kinetic_energy_percent": {"F": 69, "In": 31}}, {"branches": 4, "range_cm-1": [414, 517], "kinetic_energy_percent": {"F": 92}}, {"branches": 2, "range_cm-1": [540, 602], "kinetic_energy_percent": {"F": 94}}], "zero_point_energy_meV_per_atom": 48.8, "vibrational_free_energy_meV_per_atom": {"50 K": 48, "100 K": 45, "200 K": 31, "298 K": 8, "600 K": -103, "1000 K": -307}, "vibrational_entropy_J_per_K_mol_atoms": {"50 K": 2.7, "100 K": 8.4, "200 K": 18.8, "298 K": 26.7, "600 K": 42.6, "1000 K": 55.0}, "isochoric_heat_capacity_J_per_K_mol_atoms": {"50 K": 5.2, "100 K": 11.5, "200 K": 18.3, "298 K": 21.2, "600 K": 23.9, "1000 K": 24.5}, "isochoric_specific_heat_at_298_K_J_per_g_K": 0.494, "mean_on_site_force_constant_N_per_m": {"In": 345, "F": 124}, "rms_displacement_along_one_axis_at_298_K_Å": {"In": 0.097, "F": 0.133}, "rms_displacement_along_one_axis_at_0_K_Å": {"In": 0.037, "F": 0.068}, "rms_displacement_by_axis_at_298_K_Å": {"In": {"c": 0.091, "perpendicular to c": 0.101}, "F": {"c": 0.137, "perpendicular to c": 0.132}}}, "measured": ["Measured: heat capacity 92 J/(mol K), or 23 J/(K·mol of atoms) (298 K).", "Measured: heat capacity 92 J/(mol K) (298 K).", "Measured: standard entropy 110 J/(mol K) (298 K)."], "ground_state": {"method": "r²SCAN", "program": "dft", "energy_above_hull_meV_per_atom": 0, "magnetic_order": "none"}, "notes_on_the_results": {"notes": ["The zone's boundary is listed only where a wave doubles the cell. The softest mode there has 77% of its kinetic energy on In and 23% on F."]}, "run_times": {"this_property": ["r²SCAN single point, 24 runs: from 7 s (8 atoms, 128 k-points) to 24 s (16 atoms, 64 k-points) on 4 vCPUs (AMD EPYC), summing to 6.5 min.", "r²SCAN single point, 26 runs (32 atoms, 32 k-points): 11 to 23 s each on 16 vCPUs (AMD EPYC), summing to 6.4 min.", "r²SCAN DFPT permittivity and Born charges with their ground state (8 atoms, 108 k-points, further k-points of its own for the field's response): 12 s on 4 vCPUs (AMD EPYC).", "phonopy, phonon spectrum and thermal properties from given force constants (8 atoms): 3 s on 4 vCPUs (AMD EPYC).", "phonopy, phonon density of states from given force constants (8 atoms): 2 s on 4 vCPUs (AMD EPYC).", "phonopy, phonon dispersion from given force constants (8 atoms): 1 s on 4 vCPUs (AMD EPYC).", "Together these used 2.2 vCPU-hours."]}}